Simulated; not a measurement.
{"formula": "ScTaO4", "space_group": "P2_1/c", "property": "phonon spectrum", "method": {"name": "harmonic phonons by finite displacements in r²SCAN", "program": "The DFT code for the forces and phonopy 4.13 for the interpolation, with our own scripts for the force constants and sums", "known_error": "In our tests of r²SCAN on insulators without moments, the highest optical frequency at Γ, without any longitudinal shift, was typically 1.3% from the measured one (91 crystals) and the entropy at 298 K 1.2% (62), with nine in ten within about 6 and 4%, but one soft polar mode was 30% too low."}, "notes": ["The force constants are from frozen waves at 8 distinct wavevectors, on a superlattice that is at least 9 Å across.", "The LO–TO splitting is from Born charges and ε∞ found by perturbation theory with r²SCAN.", "On a superlattice under 10 Å across the displacements may be off by 5% or more, since it has few of the long waves on which they rest.", "The sums over the modes are given whether or not the crystal survives to each temperature, and leave out anharmonicity and thermal expansion.", "An instability between the calculated wavevectors could be missed, as could a weak one to a uniform strain.", "The Debye temperature is that of a Debye spectrum with the same mean frequency, and can lie far from the usual one, which rests on the sound waves.", "The dispersion's lines are in the reciprocal axes of the conventional cell, and run from Γ up to the wave that doubles the primitive cell. A point with * is interpolated, which is least sure for the lowest branches, and can make a real mode imaginary. At ζ = 0 the longitudinal modes have their shift for that direction. On a superlattice under 10 Å across, a low mode with * can be off by half or more, as one was in our test of HfVGe.", "Wavevectors q are in the reciprocal axes of the conventional cell.", "The values leave out spin–orbit coupling.", "The remaining notes are on the crystal's structure and ground state.", "In a wide-gap oxide of Ti, V, Nb, Ta, Mo or W, the gap in r²SCAN is typically 0 to 15% below the measured edge of absorption, by our tests."], "structure": {"cell": {"a": 5.706, "b": 4.775, "c": 5.677, "beta": 112.93}, "sites": [["Sc", "2a", 0, 0, 0], ["Ta", "2d", 0.5, 0, 0.5], ["O", "4e", 0.1681, 0.1828, 0.3642], ["O", "4e", 0.3626, 0.707, 0.6682]], "relaxed_in": "r²SCAN", "starting_structure": "a calculated one from the Alexandria database"}, "values": {"has_imaginary_modes": false, "highest_frequency_cm-1": 865, "optical_frequencies_at_gamma_cm-1": [74, 78, 112, 126, 131, 160, 214, 227, 236, 239, 286, 296, 300, 303, 304, 362, 365, 405, 415, 424, 425, 435, 437, 498, 511, 515, 560, 577, 577, 632, 643, 739, 865], "frequencies_at_zone_boundary_cm-1": {"q = (1/2, 1/2, 1/2)": [42, 42, 88, 88, 121, 121, 153, 153, 221, 221, 237, 237, 270, 270, 324, 324, 335, 335, 345, 345, 384, 384, 422, 422, 434, 434, 528, 528, 532, 532, 577, 577, 675, 675, 832, 832], "q = (1/2, 0, 0)": [47, 54, 143, 158, 159, 168, 174, 180, 205, 228, 236, 246, 250, 261, 276, 306, 324, 343, 350, 384, 396, 416, 420, 430, 452, 452, 499, 511, 518, 577, 602, 625, 662, 724, 778, 859], "q = (0, 1/2, 1/2)": [49, 49, 149, 149, 152, 152, 205, 205, 219, 219, 230, 230, 277, 277, 306, 306, 325, 325, 369, 369, 409, 409, 421, 421, 443, 443, 490, 490, 527, 527, 607, 607, 677, 677, 829, 829], "q = (0, 1/2, 0)": [96, 96, 104, 104, 148, 148, 195, 195, 228, 228, 242, 242, 248, 248, 279, 279, 344, 344, 362, 362, 387, 387, 421, 421, 462, 462, 486, 486, 564, 564, 597, 597, 686, 686, 835, 835], "q = (0, 0, 1/2)": [98, 98, 110, 110, 169, 169, 188, 188, 232, 232, 244, 244, 265, 265, 284, 284, 324, 324, 371, 371, 389, 389, 445, 445, 456, 456, 515, 515, 535, 535, 612, 612, 687, 687, 826, 826], "q = (1/2, 0, 1/2)": [101, 101, 119, 119, 149, 149, 188, 188, 225, 225, 259, 259, 286, 286, 295, 295, 346, 346, 362, 362, 387, 387, 415, 415, 428, 428, 522, 522, 564, 564, 608, 608, 687, 687, 835, 835], "q = (1/2, 1/2, 0)": [102, 102, 115, 115, 159, 159, 192, 192, 223, 223, 251, 251, 272, 272, 310, 310, 315, 315, 354, 354, 401, 401, 445, 445, 463, 463, 472, 472, 538, 538, 584, 584, 691, 691, 824, 824]}, "dispersion_cm-1": {"(ζ, 0, 0)": {"ζ = 0": [0, 0, 0, 74, 80, 112, 127, 131, 160, 226, 227, 236, 244, 296, 298, 300, 304, 362, 364, 405, 415, 424, 425, 431, 435, 461, 511, 515, 560, 564, 577, 632, 643, 739, 769, 865], "ζ = 1/4*": [41, 47, 112, 113, 115, 141, 144, 153, 192, 228, 231, 235, 250, 282, 287, 305, 307, 353, 360, 401, 409, 414, 425, 427, 446, 456, 495, 515, 545, 570, 590, 629, 653, 730, 774, 862], "ζ = 1/2": [47, 54, 143, 158, 159, 168, 174, 180, 205, 228, 236, 246, 250, 261, 276, 306, 324, 343, 350, 384, 396, 416, 420, 430, 452, 452, 499, 511, 518, 577, 602, 625, 662, 724, 778, 859]}, "(0, ζ, 0)": {"ζ = 0": [0, 0, 0, 78, 93, 120, 126, 131, 170, 214, 232, 239, 286, 291, 300, 303, 304, 356, 365, 367, 406, 415, 424, 435, 437, 465, 498, 511, 560, 575, 577, 632, 643, 739, 785, 865], "ζ = 1/4*": [63, 83, 95, 107, 116, 124, 155, 158, 188, 229, 234, 242, 274, 274, 286, 287, 311, 356, 368, 371, 402, 403, 421, 426, 444, 458, 497, 518, 532, 575, 582, 622, 663, 715, 808, 856], "ζ = 1/2": [96, 96, 104, 104, 148, 148, 195, 195, 228, 228, 242, 242, 248, 248, 279, 279, 344, 344, 362, 362, 387, 387, 421, 421, 462, 462, 486, 486, 564, 564, 597, 597, 686, 686, 835, 835]}, "(0, 0, ζ)": {"ζ = 0": [0, 0, 0, 74, 112, 114, 131, 150, 160, 224, 227, 236, 240, 294, 296, 300, 304, 362, 362, 405, 415, 424, 425, 435, 437, 473, 511, 515, 557, 560, 577, 632, 643, 739, 766, 865], "ζ = 1/4*": [61, 68, 105, 114, 128, 144, 150, 172, 183, 227, 236, 241, 257, 284, 284, 297, 314, 344, 357, 394, 409, 413, 421, 436, 451, 479, 505, 510, 543, 555, 590, 629, 656, 720, 789, 855], "ζ = 1/2": [98, 98, 110, 110, 169, 169, 188, 188, 232, 232, 244, 244, 265, 265, 284, 284, 324, 324, 371, 371, 389, 389, 445, 445, 456, 456, 515, 515, 535, 535, 612, 612, 687, 687, 826, 826]}}, "density_of_states": {"bin_width_cm-1": 50, "percent_of_modes": [0, 5, 9, 8, 10, 10, 8, 9, 11, 5, 6, 5, 2, 4, 1, 1, 4, 1]}, "mean_frequency_cm-1": 371, "mean_frequency_by_element_cm-1": {"Sc": 268, "Ta": 170, "O": 447}, "debye_temperature_of_the_mean_frequency_K": 712, "widest_gap_cm-1": 22, "branch_groups": [{"branches": 32, "range_cm-1": [0, 634], "kinetic_energy_percent": {"O": 63, "Sc": 18, "Ta": 19}}, {"branches": 2, "range_cm-1": [643, 739], "kinetic_energy_percent": {"O": 95}}, {"branches": 2, "range_cm-1": [761, 865], "kinetic_energy_percent": {"O": 96}}], "zero_point_energy_meV_per_atom": 69.0, "vibrational_free_energy_meV_per_atom": {"50 K": 69, "100 K": 68, "200 K": 59, "298 K": 44, "600 K": -38, "1000 K": -203}, "vibrational_entropy_J_per_K_mol_atoms": {"50 K": 1.1, "100 K": 4.1, "200 K": 11.6, "298 K": 18.3, "600 K": 33.2, "1000 K": 45.3}, "isochoric_heat_capacity_J_per_K_mol_atoms": {"50 K": 2.4, "100 K": 7.1, "200 K": 14.7, "298 K": 18.8, "600 K": 23.0, "1000 K": 24.2}, "isochoric_specific_heat_at_298_K_J_per_g_K": 0.389, "mean_on_site_force_constant_N_per_m": {"Sc": 227, "Ta": 460, "O": 221}, "rms_displacement_along_one_axis_at_298_K_Å": {"Sc": 0.069, "Ta": 0.061, "O": 0.074}, "rms_displacement_along_one_axis_at_0_K_Å": {"Sc": 0.042, "Ta": 0.028, "O": 0.054}, "rms_displacement_by_axis_at_298_K_Å": {"Sc": {"a": 0.07, "b": 0.075, "c": 0.069}, "Ta": {"a": 0.059, "b": 0.064, "c": 0.064}, "O": {"a": 0.074, "b": 0.077, "c": 0.074}}}, "ground_state": {"method": "r²SCAN", "program": "dft", "energy_above_hull_meV_per_atom": 27, "magnetic_order": "none"}, "notes_on_the_results": {"notes": ["The optical frequencies at Γ are without the shift of the longitudinal modes, which takes none above the highest.", "The zone's boundary is listed only where a wave doubles the cell. The softest mode there has 95% of its kinetic energy on Ta. Ta moves furthest.", "The remaining notes are on the crystal's structure and ground state.", "The crystal lies 27 meV per atom above another structure of this formula, one from the Materials Project in space group P2/c."]}, "run_times": {"this_property": ["r²SCAN single point, 25 runs (12 atoms, 128 k-points): 21 to 46 s each on 4 vCPUs (AMD EPYC), summing to 17 min.", "r²SCAN single point, 67 runs (24 atoms, 64 k-points): 11 to 33 s each on 16 vCPUs, summing to 23 min.", "r²SCAN DFPT permittivity and Born charges with their ground state (12 atoms, 64 k-points, further k-points of its own for the field's response): 13 s on 16 vCPUs (AMD EPYC).", "phonopy, phonon spectrum and thermal properties from given force constants (12 atoms): 8 s on 4 vCPUs (Intel Xeon).", "phonopy, phonon density of states from given force constants (12 atoms): 4 s on 4 vCPUs (Intel Xeon).", "phonopy, phonon dispersion from given force constants (12 atoms): 1 s on 4 vCPUs (Intel Xeon).", "Together these used 7.2 vCPU-hours."]}}